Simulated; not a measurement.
{"formula": "MgZnPdO4", "space_group": "Imma", "property": "infrared spectrum", "method": {"name": "r²SCAN, from the harmonic vibrations at Γ and the Born charges", "program": "dft", "known_error": "In our tests of r²SCAN on 200 measured infrared and Raman lines of 41 crystals, half of the frequencies were within 1.6% and nine in ten within 7%, soft ones worst, but no intensity was compared with a measurement."}, "notes": ["By symmetry, the optical modes are 5Ag + 2B1g + 4B2g + 4B3g, seen in Raman spectra alone; 8B1u + 6B2u + 6B3u, seen in infrared spectra alone; and 4Au, seen in neither.", "Only a few kinds of bond are examined in naming a mode's motion, so it may also stretch others.", "The lines are at their harmonic, transverse frequencies. Stability away from Γ wasn't calculated. Intensities are areas, averaged over directions and for a mole of the formula as it's written. A relative one has the largest as 100, and is null where symmetry forbids the line. Brackets give the direction of the field that is absorbed. Only the main shares of the kinetic energy are given.", "The remaining notes are on the crystal's structure and ground state.", "The gap of an oxide of Zn, Cd, In or tetravalent Sn in r²SCAN is often half the real one."], "structure": {"cell": {"a": 5.909, "b": 6.044, "c": 8.466}, "sites": [["Mg", "4c", 0.25, 0.25, 0.25], ["Zn", "4e", 0, 0.25, 0.6468], ["Pd", "4a", 0, 0, 0], ["O", "8h", 0, 0.0209, 0.2368], ["O", "8i", 0.2274, 0.25, 0.0026]], "relaxed_in": "r²SCAN", "starting_structure": "a calculated one from the Alexandria database"}, "values": {"infrared_active_lines": 20, "strongest_line_cm-1": 526, "its_intensity_km_per_mol": 1256, "total_intensity_km_per_mol": 3588, "highest_polar_longitudinal_frequency_cm-1": 687, "lines": [{"frequency_cm-1": 137, "symmetry": "B3u (∥ a)", "relative_intensity": 10, "raman_active": false, "kinetic_energy": "Zn 72%"}, {"frequency_cm-1": 147, "symmetry": "B2g", "relative_intensity": null, "raman_active": true, "kinetic_energy": "Zn 98%"}, {"frequency_cm-1": 161, "symmetry": "Ag", "relative_intensity": null, "raman_active": true, "kinetic_energy": "Zn 93%"}, {"frequency_cm-1": 170, "symmetry": "B2u (∥ b)", "relative_intensity": 0, "raman_active": false, "kinetic_energy": "Pd 59%, Zn 21%, O 19%"}, {"frequency_cm-1": 173, "symmetry": "B1u (∥ c)", "relative_intensity": 4, "raman_active": false, "kinetic_energy": "Zn 65%, Pd 20%"}, {"frequency_cm-1": 177, "symmetry": "B3g", "relative_intensity": null, "raman_active": true, "kinetic_energy": "Zn 86%"}, {"frequency_cm-1": 192, "symmetry": "B2u (∥ b)", "relative_intensity": 1, "raman_active": false, "kinetic_energy": "Pd 46%, Zn 29%, O 15%"}, {"frequency_cm-1": 195, "symmetry": "B3u (∥ a)", "relative_intensity": 0, "raman_active": false, "kinetic_energy": "Mg 58%, O 26%, Pd 15%"}, {"frequency_cm-1": 197, "symmetry": "Au", "relative_intensity": null, "raman_active": false, "kinetic_energy": "Pd 66%, O 18%, Mg 15%"}, {"frequency_cm-1": 300, "symmetry": "B1u (∥ c)", "relative_intensity": 3, "raman_active": false, "kinetic_energy": "Pd 54%, Mg 41%"}, {"frequency_cm-1": 312, "symmetry": "Au", "relative_intensity": null, "raman_active": false, "kinetic_energy": "Mg 65%, Pd 23%"}, {"frequency_cm-1": 326, "symmetry": "B3u (∥ a)", "relative_intensity": 6, "raman_active": false, "kinetic_energy": "Mg 66%, O 22%"}, {"frequency_cm-1": 330, "symmetry": "B1g", "relative_intensity": null, "raman_active": true, "kinetic_energy": "O 100%"}, {"frequency_cm-1": 347, "symmetry": "B2g", "relative_intensity": null, "raman_active": true, "kinetic_energy": "O 99%"}, {"frequency_cm-1": 348, "symmetry": "B1u (∥ c)", "relative_intensity": 0, "raman_active": false, "kinetic_energy": "Mg 43%, Pd 40%"}, {"frequency_cm-1": 372, "symmetry": "B2u (∥ b)", "relative_intensity": 2, "raman_active": false, "kinetic_energy": "Mg 66%, Zn 19%"}, {"frequency_cm-1": 376, "symmetry": "Ag", "relative_intensity": null, "raman_active": true, "kinetic_energy": "O 95%"}, {"frequency_cm-1": 455, "symmetry": "B3u (∥ a)", "relative_intensity": 2, "raman_active": false, "kinetic_energy": "O 80%, Mg 18%"}, {"frequency_cm-1": 458, "symmetry": "B1u (∥ c)", "relative_intensity": 24, "raman_active": false, "kinetic_energy": "Mg 84%"}, {"frequency_cm-1": 458, "symmetry": "B3g", "relative_intensity": null, "raman_active": true, "kinetic_energy": "O 93%"}, {"frequency_cm-1": 474, "symmetry": "B2g", "relative_intensity": null, "raman_active": true, "kinetic_energy": "O 99%"}, {"frequency_cm-1": 476, "symmetry": "B1u (∥ c)", "relative_intensity": 3, "raman_active": false, "kinetic_energy": "O 89%"}, {"frequency_cm-1": 481, "symmetry": "Au", "relative_intensity": null, "raman_active": false, "kinetic_energy": "O 88%", "motion": "stretches Pd–O"}, {"frequency_cm-1": 492, "symmetry": "B3u (∥ a)", "relative_intensity": 30, "raman_active": false, "kinetic_energy": "O 58%, Mg 39%"}, {"frequency_cm-1": 497, "symmetry": "B1g", "relative_intensity": null, "raman_active": true, "kinetic_energy": "O 100%", "motion": "stretches Pd–O"}, {"frequency_cm-1": 499, "symmetry": "B2u (∥ b)", "relative_intensity": 0, "raman_active": false, "kinetic_energy": "O 79%, Pd 17%", "motion": "stretches Pd–O"}, {"frequency_cm-1": 511, "symmetry": "Au", "relative_intensity": null, "raman_active": false, "kinetic_energy": "O 81%, Mg 18%"}, {"frequency_cm-1": 513, "symmetry": "Ag", "relative_intensity": null, "raman_active": true, "kinetic_energy": "O 99%", "motion": "stretches Pd–O"}, {"frequency_cm-1": 517, "symmetry": "B2g", "relative_intensity": null, "raman_active": true, "kinetic_energy": "O 100%", "motion": "stretches Zn–O"}, {"frequency_cm-1": 526, "symmetry": "B2u (∥ b)", "relative_intensity": 100, "raman_active": false, "kinetic_energy": "O 75%, Pd 23%", "motion": "stretches Pd–O"}, {"frequency_cm-1": 529, "symmetry": "B3g", "relative_intensity": null, "raman_active": true, "kinetic_energy": "O 97%", "motion": "stretches Pd–O"}, {"frequency_cm-1": 544, "symmetry": "B1u (∥ c)", "relative_intensity": 46, "raman_active": false, "kinetic_energy": "O 77%, Pd 22%", "motion": "stretches Pd–O"}, {"frequency_cm-1": 563, "symmetry": "Ag", "relative_intensity": null, "raman_active": true, "kinetic_energy": "O 99%", "motion": "stretches Pd–O and Zn–O"}, {"frequency_cm-1": 582, "symmetry": "B3u (∥ a)", "relative_intensity": 26, "raman_active": false, "kinetic_energy": "O 78%, Pd 19%", "motion": "stretches Pd–O and Zn–O"}, {"frequency_cm-1": 584, "symmetry": "B1u (∥ c)", "relative_intensity": 4, "raman_active": false, "kinetic_energy": "O 88%", "motion": "stretches Pd–O and Zn–O"}, {"frequency_cm-1": 602, "symmetry": "B3g", "relative_intensity": null, "raman_active": true, "kinetic_energy": "O 95%", "motion": "stretches Zn–O and Pd–O"}, {"frequency_cm-1": 615, "symmetry": "B2u (∥ b)", "relative_intensity": 17, "raman_active": false, "kinetic_energy": "O 80%", "motion": "stretches Zn–O and Pd–O"}, {"frequency_cm-1": 648, "symmetry": "Ag", "relative_intensity": null, "raman_active": true, "kinetic_energy": "O 99%", "motion": "stretches Zn–O"}, {"frequency_cm-1": 661, "symmetry": "B1u (∥ c)", "relative_intensity": 9, "raman_active": false, "kinetic_energy": "O 88%", "motion": "stretches Zn–O"}]}, "ground_state": {"method": "r²SCAN", "program": "dft", "energy_above_hull_meV_per_atom": 0, "magnetic_order": "none"}, "notes_on_the_results": {"notes": ["The Born charges, as means over directions and each element's atoms, are 1.93 for Mg, 2.32 for Zn, 2.72 for Pd and −1.74 for O. A line's dipole needn't follow from the mean Born charges, since their principal values run from 0.83 to 2.96 for Mg, from 1.77 to 2.75 for Zn, from 1.39 to 4.44 for Pd and from −2.66 to −0.82 for O."]}, "run_times": {"this_property": ["r²SCAN DFPT Γ-point phonons, permittivity and Born charges with their ground state (14 atoms, 144 k-points, further k-points of its own for the field's response): 52 s on 16 vCPUs (Intel Xeon)."]}}